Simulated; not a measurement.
{"formula": "Mg5Se4S", "space_group": "Immm", "property": "self-trapping of a carrier as a small polaron", "of": {"carrier": "hole"}, "method": {"name": "r²SCAN supercell at one k-point, searched from several distortions in PBEsol, with the carrier's self-interaction avoided by taking its energy from an orbital of the distorted, neutral cell and its forces from a run with a twentieth of it, and corrected for the cell's size", "program": "VASP 6.6.1, with our DFT code for the permittivities, and pydefect 0.10.1 for the correction", "known_error": "In 34 cases in oxides and halides, of which only three were free holes, it agreed with measurement on whether a carrier traps itself."}, "notes": ["A starting distortion around a single atom was calculated for Se and S, and for no other element.", "Only a few of the crystal's bonds and sites were distorted, so a trap elsewhere isn't ruled out.", "The remaining notes are on the crystal's structure and ground state.", "The gap in r²SCAN is typically 20 to 30% too narrow, by our tests."], "structure": {"cell": {"a": 3.83, "b": 5.422, "c": 19.167}, "sites": [["Mg", "2a", 0, 0, 0], ["Mg", "4i", 0, 0, 0.2016], ["Mg", "4i", 0, 0, 0.4055], ["Se", "4j", 0.5, 0, 0.0991], ["Se", "4j", 0.5, 0, 0.302], ["S", "2d", 0.5, 0, 0.5]], "relaxed_in": "r²SCAN", "starting_structure": "a calculated one from the Alexandria database"}, "values": {"trapping_energy_eV": 0.0}, "ground_state": {"method": "r²SCAN", "program": "our DFT code", "energy_above_hull_meV_per_atom": 17, "magnetic_order": "none"}, "notes_on_the_results": {"notes": ["The supercell has 60 atoms, and its images lie 11.5 Å apart. In that cell, at one mean-value k-point, away from Γ, VASP relaxed five starting distortions with PBEsol, and then with r²SCAN the lowest that stayed localised and the likeliest that didn't. In r²SCAN, at that k-point, the undistorted cell's highest filled orbital is 82% on Se, 12% on S and 6% on Mg, counting only what lies within spheres about the atoms.", "No self-trapped hole was found. Held on a pair of Se that were 3.87 Å apart, it costs 0.29 eV more than a free hole at the valence-band top, and is on the verge of spreading out. So the trapping energy is given as 0. A large polaron, wider than the cell, isn't ruled out."]}, "run_times": {"this_property": ["Our DFT code, r²SCAN single point (10 atoms, 48 k-points): 8 s on 4 vCPUs (AMD EPYC).", "Our DFT code, r²SCAN DFPT Γ-point phonons, permittivity and Born charges with their ground state (10 atoms, 80 k-points, further k-points of its own for the field's response): 34 s on 16 vCPUs (AMD EPYC).", "pydefect, finite-size charge corrections, 4 runs: 2 to 3 s each on 4 vCPUs (AMD EPYC), summing to 11 s."]}}